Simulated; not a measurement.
{"formula": "Sr2FeHfO6", "space_group": "Fm-3m", "property": "optical response and colour of a metal", "method": {"name": "r²SCAN+U (U = 2.5 eV on Fe)", "program": "dft", "known_error": "In our tests on 21 metals, its reflectance near 633 nm missed the measured one by 4 percentage points in the median, but by 19 to 28 in copper, TiN and AuAl₂, and in an earlier test by 38 in VN."}, "notes": ["The spectrum is that of independent particles, without local fields or spin–orbit coupling. The free electrons' damping isn't calculated, but taken as 0.1 eV. The transitions between bands are smeared by 0.1 eV, and their lifetimes, which would smooth peaks and dips, are left out.", "A reflectance is a flat surface's at normal incidence, and the colour is that of its mirror reflection in daylight. They and ε are means over polarisations. The film is free-standing and has that mean ε, and the sunlight is AM1.5G. The sphere is far smaller than the wavelength, and a value for a range is a mean over photon energy. The dip is the lowest clear local minimum from 390 to 750 nm, and its place is only rough.", "These are the figures of the magnetic order that is given, and can change much with that order. The plasma energy and colour can be far off if the moments are false.", "The lowest plasmon is taken as the first energy at which ε₁ rises through zero with an ε₂ under 2, or under 5 if that zero is sharp. The strongest peak of energy loss can lie far higher.", "The remaining notes are on the crystal's structure and ground state.", "r²SCAN+U can choose the wrong magnetic order, or give one to a crystal that really has none."], "caution": "The crystal's structure or ground state is in some doubt; see the notes after the results.", "values": {"unscreened_plasma_energy_of_free_electrons_eV": 2.68, "lowest_plasmon_eV": 1.46, "interband_onset_eV": null, "width_of_clear_window_above_plasmon_eV": 0.22, "reflectance_percent": {"450 nm": 11, "550 nm": 6, "633 nm": 6, "650 nm": 6}, "permittivity_at_633_nm": {"ε1": 1.7, "ε2": 1.2}, "dip_in_reflectance": {"wavelength_nm": 580, "reflectance_percent": 5}, "interband_ε2": {"0.5 eV": 18, "0.75 eV": 11, "1 eV": 0.81, "1.25 eV": 0.51, "1.5 eV": 0.89, "2 eV": 1.0, "3 eV": 0.67, "5 eV": 1.4}, "colour_CIELAB": {"L*": 29, "a*": 4, "b*": -18, "C*": 18}, "sunlight_absorbed_by_an_opaque_piece_percent": 69, "daylight_through_a_10_nm_film_percent": 92, "width_of_hyperbolic_range_eV": null, "absorption_of_a_small_sphere_in_water_um2_per_um3": {"400 to 700 nm": 4.3, "700 to 1350 nm": 26}, "mean_interband_ε2_from_800_to_2500_nm": 5.3}, "structure": {"cell": {"a": 7.963}, "sites": [["Sr", "8c", 0.25, 0.25, 0.25], ["Fe", "4a", 0, 0, 0], ["Hf", "4b", 0.5, 0.5, 0.5], ["O", "24e", 0.2433, 0, 0]], "relaxed_in": "r²SCAN+U (U = 2.5 eV on Fe)", "starting_structure": "a calculated one from the Materials Project"}, "ground_state": {"method": "r²SCAN+U", "program": "dft", "energy_above_hull_meV_per_atom": 54, "magnetic_order": "antiferromagnetic"}, "notes_on_the_results": {"notes": ["With the transitions between bands, the lowest plasmon lies at 1.46 eV, where the mean ε₁ rises through zero and ε₂, with the free electrons' part, is 1.1.", "Up to 8 eV, the mean ε₂ of the transitions between bands has local peaks of 1.2 at 1.8 eV, 4.5 at 3.7 eV and 5.6 at 7.2 eV. It is already over 1 at 0.3 eV, the lowest energy that is looked at, so no onset is given. But it falls under 1 higher up. Counting only energies below 5 eV, it stays there longest from 2.01 eV, and that stretch ends at 3.13 eV. It stays under 1 from the plasmon up to 1.69 eV, which is a clear window of 0.22 eV.", "Between 0.5 and 5 eV, a small sphere of it in water absorbs with its most prominent peak at 1.16 eV, where its cross-section for each volume is 169 μm² per μm³ and ε is −3.6 + 0.71i. The sphere's plasmon needs ε₁ near −3.5 and a small ε₂.", "The order of its spins splits polarisations that the structure makes alike, so its contrast between polarisations and any hyperbolic range may owe something to that order, and aren't given as values.", "The remaining notes are on the crystal's structure and ground state.", "Another structure of this formula, one from the Materials Project in space group C2/m, lies 8 meV per atom below the crystal.", "The Fe ions lie on a symmetry axis and, by a rough count from the net moment, may have their d level partly filled, and no run started from a Jahn–Teller distortion that alternates from ion to ion. So r²SCAN+U could have missed a gap that needs such a distortion, or an order of the orbitals or charges.", "The crystal comes out as a metal with its U, which suits insulators: a U favours moments, and an order of charges or orbitals that would open a gap can be missed."]}, "run_times": {"this_property": ["r²SCAN+U single point with independent-particle optics (20 atoms, 512 k-points, 219 bands, k·p interpolation between the k-points, spin-polarised): 2.4 min on 16 vCPUs (AMD EPYC)."]}}